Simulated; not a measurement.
{"formula": "Ti2Fe2Ir2GaAl", "space_group": "P-4m2", "property": "relaxed structure and formation energy", "method": {"name": "r²SCAN", "program": "dft", "known_error": "On alloys and other crystals with few anions or none in our tests, it missed measured formation enthalpies by 0.05 eV per atom and volumes by 1.5% on average. Its competing phases and elements may have used any of our builds. Put on one zero, their energies agreed within 0.13 meV per atom in nine of ten, but about one magnetic run in fifty ended in another state."}, "notes": ["A learned potential took the relaxation's first steps, and DFT finished it. No distortion of lower symmetry was looked for, except any that an order of spins or orbitals brings, so the crystal may be unstable against one.", "The values with spin–orbit coupling rest on a further run, with no atom moved. All the others leave it out.", "The hull is built from a list of measured and predicted phases of these elements, in the same method. Most of those were relaxed by a learned potential and then loosely by DFT, which in a few left the potential's cell as it was.", "In our tests the cohesive energies of 22 transition metals missed by 0.4 eV per atom on average, and a compound carries its elements' errors in proportion.", "A label such as Ti1 counts that element's sites, in the structure's order.", "Our list of phases has no other structure of this formula, so none was compared.", "r²SCAN puts the magnetic metals Cr, Fe and Co too low in energy beside many of their compounds, so one that has been made can seem unstable, most of all where that element is among its competing phases. In our tests, the formation energies of CoSb, Co₂P, Zr₂Co, HfCo₂, FeGe, FeSi and Cr₃Si lay about 0.1 to 0.2 eV per atom above measured ones, but those of Pt's alloys with Cr or Fe (CrPt₃, FePt, FePt₃ and Fe₃Pt) lay about as far below.", "In an intermetallic compound, boride, carbide or silicide of a transition metal, the gap in r²SCAN can be too wide as well as too narrow."], "caution": "Some of these results are doubtful; see the notes after them.", "structure": {"cell": {"a": 4.207, "c": 5.952}, "sites": [["Ti", "1a", 0, 0, 0], ["Ti", "1c", 0.5, 0.5, 0.5], ["Fe", "2g", 0, 0.5, 0.2507], ["Ir", "2g", 0, 0.5, 0.7473], ["Ga", "1b", 0.5, 0.5, 0], ["Al", "1d", 0, 0, 0.5]], "relaxed_in": "r²SCAN", "before_relaxation": {"source": "a calculated one from the Open Quantum Materials Database", "space_group": "P-4m2", "cell": {"a": 4.23, "c": 5.984}, "sites": [["Ti", "1a", 0, 0, 0], ["Ti", "1c", 0.5, 0.5, 0.5], ["Fe", "2g", 0, 0.5, 0.2507], ["Ir", "2g", 0, 0.5, 0.7471], ["Ga", "1b", 0.5, 0.5, 0], ["Al", "1d", 0, 0, 0.5]]}}, "values": {"formation_energy_eV_per_atom": -0.696, "energy_above_hull_meV_per_atom": 23, "cohesive_energy_eV_per_atom": 5.62, "band_gap_eV": 0.42, "gap_is_direct": true, "least_direct_gap_eV": 0.42, "density_g_per_cm3": 10.85, "volume_Å3_per_atom": 13.17, "magnetic_order": "none", "formation_energy_with_spin_orbit_eV_per_atom": -0.689, "band_gap_with_spin_orbit_eV": 0.4, "least_direct_gap_with_spin_orbit_eV": 0.41, "dimensions_of_bonding": 3, "is_polar": false, "nearest_neighbours_Å": {"Ir–Al": 2.57, "Ti–Fe": 2.57, "Ti–Ir": 2.57, "Fe–Ga": 2.58}, "neighbours": {"Ti1": "4 Fe at 2.58 Å, 4 Ir at 2.59 Å, 4 Ga at 2.97 Å and 2 Al at 2.98 Å", "Ti2": "4 Ir at 2.57 Å, 4 Fe at 2.57 Å, 4 Al at 2.97 Å and 2 Ga at 2.98 Å", "Fe": "4 Ti (2 at 2.57 and 2 at 2.58 Å), 2 Al at 2.57 Å, 2 Ga at 2.58 Å and 6 Ir (1 at 2.96, 4 at 2.97 and 1 at 3.00 Å)", "Ir": "4 Ti (2 at 2.57 and 2 at 2.59 Å), 2 Al at 2.57 Å, 2 Ga at 2.59 Å and 6 Fe (1 at 2.96, 4 at 2.97 and 1 at 3.00 Å)", "Ga": "4 Fe at 2.58 Å, 4 Ir at 2.59 Å and 6 Ti (4 at 2.97 and 2 at 2.98 Å)", "Al": "4 Ir at 2.57 Å, 4 Fe at 2.57 Å and 6 Ti (4 at 2.97 and 2 at 2.98 Å)"}, "lowest_mixture_of_other_formulas": [{"formula": "TiFeIrAl", "space_group": "F-43m", "share_of_atoms": 0.5, "formation_energy_eV_per_atom": -0.789, "structure_is_from": "Alexandria"}, {"formula": "TiIrGa", "space_group": "P-62m", "share_of_atoms": 0.375, "formation_energy_eV_per_atom": -0.865, "structure_is_from": "Alexandria"}, {"formula": "Fe", "share_of_atoms": 0.125}], "energy_above_that_mixture_meV_per_atom": 23}, "notes_on_the_results": {"notes": ["With a gap as narrow as this crystal's, r²SCAN can put the wrong valley lowest, as it does in Ge.", "The formation energy is relative to ω-Ti (lower in r²SCAN than its usual form), ferromagnetic bcc Fe, fcc Ir, α-Ga and fcc Al.", "No lower state came from starting with parallel or opposed spins.", "The band gap is direct, at Γ. The conduction bands are as low at M, to within 0.01 eV.", "Spin–orbit coupling changes the gap by at most a third, and on average narrows the direct gaps by under a third of the least one, so the bands are taken not to be inverted by it."]}, "run_times": {"relaxation_and_ground_state": ["The learned potential PET-OMat, first guess at the structure, which DFT may not use (8 atoms): 8 s on 4 vCPUs (AMD EPYC).", "r²SCAN single point, 8 runs: from 8 s (8 atoms, 245 k-points, light settings) to 69 s (16 atoms, 196 k-points, spin-polarised, light settings) on 4 vCPUs (AMD EPYC), summing to 3.6 min.", "r²SCAN single point, 3 runs (spin-polarised): from 19 s (16 atoms, 200 k-points, light settings) to 23 s (8 atoms, 768 k-points) on 16 vCPUs (AMD EPYC), summing to 63 s.", "r²SCAN relaxation (8 atoms, 245 k-points, 5 steps): 19 s on 4 vCPUs (AMD EPYC).", "r²SCAN relaxation, 4 runs (8 atoms): from 16 s (768 k-points, 6 steps) to 26 s (288 k-points, spin-polarised, 7 steps) on 16 vCPUs (AMD EPYC), summing to 85 s.", "r²SCAN single point, 2 runs (8 atoms, spin-polarised, light settings): 66 s (392 k-points) and 75 s (400 k-points) on 4 vCPUs (AMD EPYC).", "r²SCAN single point with band energies, 2 runs (8 atoms, 216 k-points): 8 s (bands at 20 k-points) and 15 s (bands at 123 k-points) on 4 vCPUs (AMD EPYC).", "r²SCAN+SOC single point with band energies (8 atoms, 108 k-points, bands at 10 k-points): 22 s on 4 vCPUs (AMD EPYC).", "r²SCAN+SOC single point with band energies (8 atoms, 108 k-points, with a search for the band edges over many further k-points): 10 s on 16 vCPUs (AMD EPYC).", "Together these used 71 vCPU-minutes."]}}